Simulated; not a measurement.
{"series": "Binding of C₃H₄N₂, to give Pd(II) with n × pyrazole, at a net charge of +2", "what_changes": "the number of ligands, n", "about": "These values are gathered from the members' own records, and the series may have further members that aren't given here. A pair of members is compared in the methods that have both. The methods disagree on it if two put it in opposite orders, each by more than any stated margin, and it's otherwise too close to tell if one is within that margin. Signs are counted likewise. A percentage is null where the mean size is within the margin. Agreement between methods doesn't show that they're right.", "quantities": [{"quantity": "log₁₀ K of binding, with 12 outer waters", "methods_and_checks": ["Single points in def2-TZVPD and SMD water, with any CCSD(T) in a local approximation (DLPNO) and near its basis limit, on B3LYP-D4's structures and vibrations of the lowest forms that a learned potential proposed, at 25 °C. Any CCSD(T) has ωB97M-V's outer waters. All methods share their arrangements, which scatter by about 6 kJ/mol a solute, so small differences between members may be chance. Against 553 binding constants that were measured, or follow from measured constants, ωB97M-V's values with 12 outer waters were 2.5 powers of ten off on average (50% of their mean size), with a mean error of +1.8. The other methods' average misses were: PBE0-D3(BJ) 3.3, r²SCAN-D4 2.9, CCSD(T) 2.5 (on 131). Between like-charged cases that differ only in the ion or the ligand, the 2741 changes were off by 67% of their measured mean size, and 92% of the 1754 of a power of ten or more had the right sign. Within one oxidation state, the 2708 changes were off by 67% of their measured mean size, and 92% of the 1736 of a power of ten or more had the right sign. The check of ωB97M-V, whose marks were 2 powers of ten, 50% and 85%, was missed."], "members": [{"member": "n = 1", "note": "[Pd(H₂O)₄]²⁺ + C₃H₄N₂ ⇌ [Pd(C₃H₄N₂)(H₂O)₃]²⁺ + H₂O. Its record lists a doubt.", "ωB97M-V": 8.9, "PBE0-D3(BJ)": 9.4, "r²SCAN-D4": 9.6, "CCSD(T)": 10.0}, {"member": "n = 2", "note": "[Pd(C₃H₄N₂)(H₂O)₃]²⁺ + C₃H₄N₂ ⇌ [Pd(C₃H₄N₂)₂(H₂O)₂]²⁺ + H₂O.", "ωB97M-V": 9.3, "PBE0-D3(BJ)": 9.3, "r²SCAN-D4": 9.1, "CCSD(T)": 10.1}], "agreement": {"margin": 0.5, "all methods": {"on_each_member's_sign": {"agree": 2, "disagree": 0}, "on_each_pair's_order": {"agree": 0, "disagree": 0, "too_close_to_tell": 1}}, "PBE0-D3(BJ) against ωB97M-V": {"on_each_member's_sign": {"agree": 2, "disagree": 0}, "on_each_pair's_order": {"agree": 0, "disagree": 0, "too_close_to_tell": 1}, "mean_difference": 0.25, "mean_absolute_difference_as_percent_of_the_mean_size": 2.7, "mean_absolute_difference_in_changes_between_members_as_percent_of_their_mean_size": null}, "r²SCAN-D4 against ωB97M-V": {"on_each_member's_sign": {"agree": 2, "disagree": 0}, "on_each_pair's_order": {"agree": 0, "disagree": 0, "too_close_to_tell": 1}, "mean_difference": 0.25, "mean_absolute_difference_as_percent_of_the_mean_size": 4.9, "mean_absolute_difference_in_changes_between_members_as_percent_of_their_mean_size": null}, "CCSD(T) against ωB97M-V": {"on_each_member's_sign": {"agree": 2, "disagree": 0}, "on_each_pair's_order": {"agree": 0, "disagree": 0, "too_close_to_tell": 1}, "mean_difference": 0.95, "mean_absolute_difference_as_percent_of_the_mean_size": 10.4, "mean_absolute_difference_in_changes_between_members_as_percent_of_their_mean_size": null}}}, {"quantity": "log₁₀ K of binding, with no outer waters", "methods_and_checks": ["Single points in def2-TZVPD and SMD water, with any CCSD(T) in a local approximation (DLPNO) and near its basis limit, on B3LYP-D4's structures and vibrations of the lowest forms that a learned potential proposed, at 25 °C. Each species' form was chosen by ωB97M-V, allowing for outer waters, and so needn't be its lowest without them, or in another method. Against 553 binding constants that were measured, or follow from measured constants, ωB97M-V's values with no outer waters were 9.3 powers of ten off on average (185% of their mean size), with a mean error of +9.3. The other methods' average misses were: PBE0-D3(BJ) 10.0, r²SCAN-D4 10.1, LC-ωPBE-D3(BJ) 10.4, CCSD(T) 9.1 (on 188). Between like-charged cases that differ only in the ion or the ligand, the 2741 changes were off by 121% of their measured mean size, and 93% of the 1754 of a power of ten or more had the right sign. Within one oxidation state, the 2708 changes were off by 120% of their measured mean size, and 93% of the 1736 of a power of ten or more had the right sign. The check of ωB97M-V, whose marks were 2 powers of ten, 50% and 85%, was missed."], "members": [{"member": "n = 1", "note": "[Pd(H₂O)₄]²⁺ + C₃H₄N₂ ⇌ [Pd(C₃H₄N₂)(H₂O)₃]²⁺ + H₂O. Its record lists a doubt.", "ωB97M-V": 10.2, "PBE0-D3(BJ)": 11.5, "r²SCAN-D4": 11.1, "LC-ωPBE-D3(BJ)": 11.7, "CCSD(T)": 11.3}, {"member": "n = 2", "note": "[Pd(C₃H₄N₂)(H₂O)₃]²⁺ + C₃H₄N₂ ⇌ [Pd(C₃H₄N₂)₂(H₂O)₂]²⁺ + H₂O.", "ωB97M-V": 8.9, "PBE0-D3(BJ)": 10.1, "r²SCAN-D4": 10.0, "LC-ωPBE-D3(BJ)": 10.6, "CCSD(T)": 9.8}], "agreement": {"margin": 0.5, "all methods": {"on_each_member's_sign": {"agree": 2, "disagree": 0}, "on_each_pair's_order": {"agree": 1, "disagree": 0}}, "PBE0-D3(BJ) against ωB97M-V": {"on_each_member's_sign": {"agree": 2, "disagree": 0}, "on_each_pair's_order": {"agree": 1, "disagree": 0}, "mean_difference": 1.25, "mean_absolute_difference_as_percent_of_the_mean_size": 13.1, "mean_absolute_difference_in_changes_between_members_as_percent_of_their_mean_size": 7.7}, "r²SCAN-D4 against ωB97M-V": {"on_each_member's_sign": {"agree": 2, "disagree": 0}, "on_each_pair's_order": {"agree": 1, "disagree": 0}, "mean_difference": 1.0, "mean_absolute_difference_as_percent_of_the_mean_size": 10.5, "mean_absolute_difference_in_changes_between_members_as_percent_of_their_mean_size": 15.4}, "LC-ωPBE-D3(BJ) against ωB97M-V": {"on_each_member's_sign": {"agree": 2, "disagree": 0}, "on_each_pair's_order": {"agree": 1, "disagree": 0}, "mean_difference": 1.6, "mean_absolute_difference_as_percent_of_the_mean_size": 16.8, "mean_absolute_difference_in_changes_between_members_as_percent_of_their_mean_size": 15.4}, "CCSD(T) against ωB97M-V": {"on_each_member's_sign": {"agree": 2, "disagree": 0}, "on_each_pair's_order": {"agree": 1, "disagree": 0}, "mean_difference": 1.0, "mean_absolute_difference_as_percent_of_the_mean_size": 10.5, "mean_absolute_difference_in_changes_between_members_as_percent_of_their_mean_size": 15.4}}}, {"quantity": "the product's shortest bond from the centre to that ligand, in Å", "methods_and_checks": ["B3LYP-D4 in C-PCM water, with no outer waters. Each species' form was chosen by ωB97M-V, allowing for outer waters, and so needn't be its lowest without them, or in another method."], "members": [{"member": "n = 1", "note": "In [Pd(C₃H₄N₂)(H₂O)₃]²⁺.", "B3LYP-D4": 1.984}, {"member": "n = 2", "note": "In [Pd(C₃H₄N₂)₂(H₂O)₂]²⁺.", "B3LYP-D4": 1.983}]}]}